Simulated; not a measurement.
{"formula": "YAuGe", "space_group": "P-62m", "property": "relaxed structure and formation energy", "method": {"name": "r²SCAN", "program": "our DFT code", "known_error": "On alloys and other crystals with few anions or none in our tests, it missed measured formation enthalpies by 0.05 eV per atom and volumes by 1.5% on average. Its competing phases and elements may have used any of our builds. Put on one zero, their energies agreed within 0.13 meV per atom in nine of ten, but about one magnetic run in fifty ended in another state."}, "notes": ["A learned potential took the relaxation's first steps, and DFT finished it. No distortion of lower symmetry was looked for, except any that an order of spins or orbitals brings, so the crystal may be unstable against one.", "The values with spin–orbit coupling rest on a further run, with no atom moved. All the others leave it out. In our tests on six compounds, our DFT code and VASP differed by 0.01 eV per atom on average in the coupling's effect on the formation energy.", "The hull is built from a list of measured and predicted phases of these elements, in the same method. Most of those were relaxed by a learned potential and then loosely by DFT, which in a few left the potential's cell as it was.", "In our tests the cohesive energies of 22 transition metals missed by 0.4 eV per atom on average, and a compound carries its elements' errors in proportion.", "The states at the Fermi level are averaged over about 0.1 eV.", "A label such as Ge1 counts that element's sites, in the structure's order.", "The formation energy is relative to hcp Y (ferromagnetic in r²SCAN, unlike the real metal; the moments lower that metal by about 40 meV per Y atom), fcc Au and diamond Ge."], "structure": {"cell": {"a": 7.144, "c": 4.156}, "sites": [["Y", "3f", 0.4094, 0, 0], ["Au", "3g", 0.7356, 0, 0.5], ["Ge", "1a", 0, 0, 0], ["Ge", "2d", "1/3", "2/3", 0.5]], "relaxed_in": "r²SCAN", "before_relaxation": {"source": "a calculated one from the Open Quantum Materials Database", "space_group": "P-62m", "cell": {"a": 7.182, "c": 4.183}, "sites": [["Y", "3f", 0.4125, 0, 0], ["Au", "3g", 0.7393, 0, 0.5], ["Ge", "1a", 0, 0, 0], ["Ge", "2d", "1/3", "2/3", 0.5]]}}, "values": {"formation_energy_eV_per_atom": -0.885, "energy_above_hull_meV_per_atom": 35, "cohesive_energy_eV_per_atom": 4.69, "band_gap_eV": 0.0, "states_at_fermi_level_per_eV_per_atom": 0.12, "unenhanced_sommerfeld_coefficient_mJ_per_K2_per_mol_of_atoms": 0.29, "density_g_per_cm3": 9.72, "volume_Å3_per_atom": 20.41, "magnetic_order": "none", "formation_energy_with_spin_orbit_eV_per_atom": -0.897, "band_gap_with_spin_orbit_eV": 0.0, "states_at_fermi_level_with_spin_orbit_per_eV_per_atom": 0.12, "dimensions_of_bonding": 3, "is_polar": false, "nearest_neighbours_Å": {"Au–Ge": 2.66, "Y–Ge": 2.92}, "neighbours": {"Y": "5 Ge (1 at 2.92 and 4 at 3.00 Å) and 6 Au (2 at 3.12 and 4 at 3.30 Å)", "Au": "4 Ge (2 at 2.66 and 2 at 2.81 Å), 6 Y (2 at 3.12 and 4 at 3.30 Å) and 2 Au at 3.27 Å", "Ge1": "6 Au at 2.81 Å and 3 Y at 2.92 Å", "Ge2": "3 Au at 2.66 Å and 6 Y at 3.00 Å"}, "shortest_distances_of_other_pairs_Å": {"Y–Y": 3.74}, "lowest_mixture_of_other_formulas": [{"formula": "Y3Au4Ge4", "space_group": "Immm", "share_of_atoms": 0.524, "formation_energy_eV_per_atom": -0.733, "structure_is_by_analogy": true}, {"formula": "Y3AuGe3", "space_group": "C2/m", "share_of_atoms": 0.333, "formation_energy_eV_per_atom": -0.921, "structure_is_from": "Alexandria"}, {"formula": "YAu2", "space_group": "I4/mmm", "share_of_atoms": 0.143, "formation_energy_eV_per_atom": -0.919, "structure_is_from": "the Materials Project"}], "energy_above_that_mixture_meV_per_atom": -62}, "measured": ["Measured on YGeAu (P63mc): Sommerfeld coefficient 0.22 mJ/(K² mol of atoms) (down to 0.5 K, from the heat capacity, on a single crystal).", "Measured on YGeAu (P63mc): band gap 0 eV (a metal, no gap).", "Measured on YGeAu (P63mc): volume 20.52 Å³/atom (diffraction)."], "notes_on_the_results": {"notes": ["The crystal lies 35 meV per atom above another structure of this formula, a measured one (COD 1510171) in space group P6_3mc. That structure has a formation energy of −0.919 eV per atom and 21.0 Å³ per atom, and is listed with 6 atoms in its primitive cell. On its own mesh of k-points, that structure's gap is zero in r²SCAN.", "The relaxed crystal is itself among the listed phases, one built by analogy with a form of YAgGe.", "No lower state came from starting with parallel spins.", "It has no gap, as the valence and conduction bands overlap, by at least 0.24 eV.", "With spin–orbit coupling it has no gap, as the valence and conduction bands overlap by at least 0.18 eV. Without it there is none, as they overlap by at least 0.24 eV. The two overlaps come from different k-points, so a change in them needn't all be the coupling's."]}, "run_times": {"relaxation_and_ground_state": ["The learned potential PET-MAD, first guess at the structure, which DFT may not use (9 atoms): 14 s on 4 vCPUs (AMD EPYC).", "Our DFT code, r²SCAN single point, 5 runs (9 atoms): from 11 s (225 k-points, light settings) to 26 s (588 k-points) on 4 vCPUs, summing to 97 s.", "Our DFT code, r²SCAN relaxation (9 atoms, 243 k-points, 4 steps): 22 s on 4 vCPUs (AMD EPYC).", "Our DFT code, r²SCAN single point with band energies, 2 runs (9 atoms, 360 k-points): 16 s (bands at 333 k-points) and 17 s (bands at 120 k-points) on 16 vCPUs (AMD EPYC).", "Our DFT code, r²SCAN single point with band energies, 2 runs (9 atoms, 360 k-points): 22 s (bands at 37 k-points) and 22 s (bands at 43 k-points) on 4 vCPUs (AMD EPYC).", "Our DFT code, r²SCAN single point with density of states (9 atoms, 112 k-points, 896-point k-mesh for the density of states): 29 s on 4 vCPUs (AMD EPYC).", "Our DFT code, r²SCAN+SOC single point with density of states (9 atoms, 112 k-points, 896-point k-mesh for the density of states): 64 s on 16 vCPUs (AMD EPYC).", "Our DFT code, r²SCAN+SOC single point with band energies (9 atoms, 112 k-points, bands at 12 k-points): 13 s on 16 vCPUs (AMD EPYC).", "Together these used 43 vCPU-minutes."]}}